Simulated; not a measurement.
{"series": "exchange with a surface group, as the crystal changes (reaction: Al(CH₃)₃(g) + NH₂* → NH(Al(CH₃)₂)* + CH₄(g); face: (0001); cover of the other sites: H; other atom's group: H)", "what_changes": "the crystal", "about": "These values are gathered from the members' own records, and the series may have further members that aren't given here. A pair of members is compared in the methods that have both. The methods disagree on it if two put it in opposite orders, each by more than any stated margin, and it's otherwise too close to tell if one is within that margin. Signs are counted likewise. A percentage is null where the mean size is within the margin. Agreement between methods doesn't show that they're right.", "quantities": [{"quantity": "the saddle's energy from the gas, in eV", "methods_and_checks": ["Plane-wave PAW DFT on slabs in the DFT code, with no zero-point terms. A learned potential proposed the structures, r²SCAN+rVV10 converged them, and any other method is a single point on those. This sort of step hasn't been checked against measurements. Where 17 of our saddles' energies from the gas were set against experiments, mostly for small molecules on silicon and metals, r²SCAN+rVV10 was off by 0.38 eV on average (70% of their mean size), and too low in 16. On the same structures the error was 0.30 eV (55%) in rev-vdW-DF2, 0.28 eV (51%) in RPBE. RPBE has no dispersion term, so can put a state that dispersion binds, as it does a large adsorbed molecule, far too high. The methods' agreement is therefore also counted without it."], "members": [{"member": "AlN, at a surface Al atom, with one top atom in four uncovered", "note": "No path was found."}, {"member": "GaN, at a surface Ga atom, with one top atom in four uncovered", "note": "Its own record lists a doubt.", "r²SCAN+rVV10": -0.61, "HSE06-D3(BJ)": -0.64, "rev-vdW-DF2": -0.3, "RPBE": 0.71, "ωB97M-V": -0.43}, {"member": "InN, at a surface In atom, with one top atom in four uncovered", "note": "Its own record lists a doubt.", "r²SCAN+rVV10": -0.25, "HSE06-D3(BJ)": -0.31, "rev-vdW-DF2": -0.04, "RPBE": 0.79}], "agreement": {"margin": 0.03, "all methods but RPBE": {"on_each_member's_sign": {"agree": 2, "disagree": 0}, "on_each_pair's_order": {"agree": 1, "disagree": 0}}, "all methods": {"on_each_member's_sign": {"agree": 0, "disagree": 2}, "on_each_pair's_order": {"agree": 1, "disagree": 0}}, "HSE06-D3(BJ) against r²SCAN+rVV10": {"on_each_member's_sign": {"agree": 2, "disagree": 0}, "on_each_pair's_order": {"agree": 1, "disagree": 0}, "mean_difference": -0.045, "mean_absolute_difference_as_percent_of_the_mean_size": 10.5, "mean_absolute_difference_in_changes_between_members_as_percent_of_their_mean_size": 8.3}, "rev-vdW-DF2 against r²SCAN+rVV10": {"on_each_member's_sign": {"agree": 2, "disagree": 0}, "on_each_pair's_order": {"agree": 1, "disagree": 0}, "mean_difference": 0.26, "mean_absolute_difference_as_percent_of_the_mean_size": 60.5, "mean_absolute_difference_in_changes_between_members_as_percent_of_their_mean_size": 27.8}, "RPBE against r²SCAN+rVV10": {"on_each_member's_sign": {"agree": 0, "disagree": 2}, "on_each_pair's_order": {"agree": 1, "disagree": 0}, "mean_difference": 1.18, "mean_absolute_difference_as_percent_of_the_mean_size": 274.4, "mean_absolute_difference_in_changes_between_members_as_percent_of_their_mean_size": 77.8}}}, {"quantity": "the reaction energy, in eV", "methods_and_checks": ["Plane-wave PAW DFT on slabs in the DFT code, with no zero-point terms. A learned potential proposed the structures, r²SCAN+rVV10 converged them, and any other method is a single point on those. This sort of step hasn't been checked against measurements. Where 17 of our saddles' energies from the gas were set against experiments, mostly for small molecules on silicon and metals, r²SCAN+rVV10 was off by 0.38 eV on average (70% of their mean size), and too low in 16. On the same structures the error was 0.30 eV (55%) in rev-vdW-DF2, 0.28 eV (51%) in RPBE. RPBE has no dispersion term, so can put a state that dispersion binds, as it does a large adsorbed molecule, far too high. The methods' agreement is therefore also counted without it."], "members": [{"member": "AlN, at a surface Al atom, with one top atom in four uncovered", "note": "Its own record lists a doubt. A deeper minimum, in which a bond had already parted, isn't counted.", "r²SCAN+rVV10": -1.7, "HSE06-D3(BJ)": -1.81, "rev-vdW-DF2": -1.59, "RPBE": -1.13, "ωB97M-V": -1.68}, {"member": "GaN, at a surface Ga atom, with one top atom in four uncovered", "note": "Its own record lists a doubt.", "HSE06-D3(BJ)": -1.98, "rev-vdW-DF2": -1.62, "RPBE": -0.94, "ωB97M-V": -1.89}, {"member": "InN, at a surface In atom, with one top atom in four uncovered", "note": "Its own record lists a doubt.", "r²SCAN+rVV10": -1.55, "HSE06-D3(BJ)": -1.63, "rev-vdW-DF2": -1.44, "RPBE": -1.02}]}]}